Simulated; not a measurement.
{"what": "The least recoil energy that knocks Ge off a surface, as in sputtering and in the ion step of plasma atomic layer etching", "surface": "bare Ge(100), with buckled dimers (p(2×2)), then modified (added O: 16 in the cell, or 12.5 per nm²)", "kick": "It's given to the Ge atom, along the outward normal.", "series": "Other records change the material, its ending, the modifier, its coverage, the kicked atoms or the angle.", "method": "Born–Oppenheimer molecular dynamics in plane-wave PAW DFT, with r²SCAN in VASP, a cutoff of 400 eV and no dipole correction. It has a shifted 2×2 mesh, Gaussian smearing of 0.08 eV, whose free energy it follows, and the PAW files Ge, H and O.", "search": "The kicked atoms are given one common velocity, and the rest start still, at 0 K. Velocity Verlet moves them on VASP's forces, with no thermostat and a time step that keeps each move under about 0.1 Å. As bonds stretch, the electrons are solved again from spin-polarised starts, and a lower state is taken. A trial near the threshold then goes back to about where that state became the lower. The energy that it still gains is added to the outward motion of the kicked atoms and their ligands. A trial ends once the leading atom has turned back, or has come clear, with whatever it carries, by 2.5 Å more than the covalent radii's sum and at least 4 Å, or by 0.8 Å less once it's over the whole slab and pulled by under 0.2 eV/Å. One that does neither in 1.6 ps or 700 steps, or that nears the slab's next image, counts as not leaving. One that is clear counts as leaving if it has energy to spare. That is its kinetic energy along the normal, less the binding that remains and the numerical drift of the total energy, of which a hot molecule, or one with atoms that weren't kicked, is charged only its rise's share. The binding comes from the slab and the fragment calculated apart, each neutral and as it stands. Kicks are tried until one that takes it off and one that doesn't lie within 6%. That assumes that a stronger kick never does less, which can fail where the atom runs into others or can take them with it. Where that seemed likely, a weaker kick was tried too.", "limits": "This is one site and one direction, and counts only the first flight. What leaves is taken to be neutral, and the electrons stay in their lowest state that was found. Their total spin is free to change, which a real flight may be too quick for, and would then cost more. There are no vibrations, which would spread the threshold, and no spin–orbit coupling, which would lower it for a heavy open-shell atom. It isn't the ion energy at which sputtering begins, since an ion passes on only part of its energy, and that has to be turned outwards.", "check_against_measurements": "Three thresholds in r²SCAN were checked against electron-beam damage. A threshold's largest part is the energy to free an atom, which was checked by 24 elements' cohesive energies, without zero-point or spin–orbit terms. In r²SCAN those are a mean of 0.36 eV (6%) off, and the differences between elements 0.51 eV (25%), of which 94% have the right sign. The three thresholds meet the marks that were set beforehand, but those differences miss theirs, of 20%, so a comparison between elemental solids is rough. Ge's own cohesive energy is 3.89 eV, 0.8% over its sublimation enthalpy at 298 K (CODATA, 1989). Its bonds to other elements weren't checked.", "slab": "Ge₅₆H₁₆O₁₆, over 128 Å². The slab was cut from the bulk crystal, with 7 atomic layers and an H-capped back. The lowest 2 layers and their H are held. Of the surface before its modification: The p(2×2) buckling stands in for the real face's closely related c(4×2). The modified layer is the lowest, in r²SCAN+rVV10 in our DFT code, of those that learned potentials proposed after 17,095 trial structures. A plasma leaves a layer that is less ordered, and often thicker. Its lattice is r²SCAN+rVV10's, from our DFT code. Its free atoms were relaxed in r²SCAN in VASP, to a largest force of 0.02 eV/Å.", "threshold_in_r²SCAN": {"eV": 10.9, "between_eV": [10.63, 11.21], "found": "as the middle of those two kicks, to within 2.7%", "the_Ge_leaves_just_above_it_as": "Ge", "ratio_to_the_frozen_removal_energy": 1.26}, "the_kicked_atoms": {"about": "In r²SCAN, before the kick. Bonds are judged by distance, up to 1.25 times the covalent radii's sum, but none is counted between a compound's cations, and only one for an H on a non-metal. Bader's charges scatter by about 0.1 e between like atoms, and divide a bond between the host's own atoms unreliably.", "kicked_mass_Da": 72.6, "depth_of_the_Ge_under_the_highest_atom_Å": 0.0, "bonds_to_the_rest_Å": {"Ge–O": [1.8, 1.82]}, "Bader_charges_e": {"the_kicked_Ge": 1.24, "mean_of_the_atoms_that_hold_it": {"O": -1.19}}, "the_slab's_gap_on_these_k_points_eV": 1.36}, "frozen_removal_energy": {"about": "The energy to take the kicked atoms far away with every atom frozen, theirs and the slab's, as single points on the r²SCAN structure. The slab and the free atoms are each neutral, and each the lowest that a few starting spins led to. The other methods start from r²SCAN's electronic states, and only rVV10 has long-range dispersion. Nothing relaxes, so it's more than a desorption energy.", "eV": {"r²SCAN": 8.7, "r²SCAN+rVV10": 8.8, "PBEsol": 8.71, "RPBE": 7.71, "HSE06": 8.8}, "the_methods": "agree that it costs energy", "spread_eV": 1.09, "spread_%_of_r²SCAN's": 12.6, "moments_in_r²SCAN_μB": {"free Ge": 2, "the slab that is left": 1.48}, "note": "A level of the slab's is partly filled, by the smearing or at only some k-points, so its moment isn't an isolated vacancy's."}, "trials_in_r²SCAN": [{"kick_eV": 10.63, "outcome": "the Ge turned back", "after_fs": 280, "steps_calculated": 104, "highest_rise_Å": 3.17, "gained_by_changes_of_spin_state_eV": 0.02, "drift_of_the_total_energy_%_of_the_kick": 0.4}, {"kick_eV": 11.21, "outcome": "Ge leaves", "after_fs": 167, "steps_calculated": 67, "highest_rise_Å": 3.83, "kinetic_energy_along_the_normal_eV": 0.67, "binding_that_remains_eV": 0.32, "spare_eV": 0.32, "gained_by_changes_of_spin_state_eV": 0.04, "drift_of_the_total_energy_%_of_the_kick": 0.3}, {"kick_eV": 12.48, "outcome": "Ge leaves", "after_fs": 112, "steps_calculated": 49, "highest_rise_Å": 3.7, "kinetic_energy_along_the_normal_eV": 2.35, "binding_that_remains_eV": 0.31, "spare_eV": 1.99, "gained_by_changes_of_spin_state_eV": 0.01, "drift_of_the_total_energy_%_of_the_kick": 0.4}], "the_slowest_flight_that_left": {"about": "In r²SCAN, after the kick of 11.21 eV. The rise, the kinetic energy and the pull are along the normal, for the centre of mass of the kicked atoms with any ligands that hung on them, less any that have broken away. Their moment is that within the PAW spheres, which hold only part of it.", "columns": ["fs", "rise_Å", "kinetic_energy_eV", "the_cell's_potential_energy_eV", "pull_back_eV_per_Å", "moment_μB"], "rows": [[9.83, 0.52, 9.09, 1.98, 6.57, 0.0], [21.96, 1.04, 5.38, 5.16, 7.05, 0.0], [38.29, 1.57, 2.91, 7.24, 3.13, 0.44], [56.29, 2.01, 1.86, 7.86, 1.36, 0.6], [80.29, 2.5, 1.33, 8.83, 1.12, 0.62], [110.29, 3.01, 0.93, 9.32, 0.46, 0.68], [143.29, 3.5, 0.75, 9.13, 0.27, 0.7]], "hardest_pull_eV_per_Å": 7.16, "at_a_rise_of_Å": 0.96, "as_Ge_comes_clear": {"angle_from_the_normal_deg": 22, "kinetic_energy_of_its_sideways_motion_eV": 0.11, "kinetic_energy_of_the_slab_eV": 1.01, "largest_move_of_an_atom_of_the_slab_Å": 0.81}}, "least_energy_of_a_particle_that_could_give_the_kick": {"about": "By the kinematics of one elastic head-on collision, from the r²SCAN threshold. They hold only for one direct hit from behind the atom, as by an electron that has crossed a thin foil, and aren't thresholds for a plasma's ions.", "an_ion_eV": {"He": 55.1, "Ne": 16.0, "Ar": 11.9, "Kr": 11.0, "Xe": 11.9}, "an_electron_keV": 283.0}, "tests_of_the_method": {"The frozen removal energy in r²SCAN on a Γ-centred 3×3 mesh": {"eV": 8.72, "difference_eV": 0.02, "difference_%": 0.2}}, "structure": {"about": "In Å, with atoms counted from 0.", "cell": [[11.313, 0.0, 0.0], [0.0, 11.313, 0.0], [0.0, 0.0, 26.5]], "symbols": ["Ge", "Ge", "Ge", "Ge", "Ge", "Ge", "Ge", "Ge", "Ge", "Ge", "Ge", "Ge", "Ge", "Ge", "Ge", "Ge", "H", "H", "H", "H", "H", "H", "H", "H", "H", "H", "H", "H", "H", "H", "H", "H", "Ge", "Ge", "Ge", "Ge", "Ge", "Ge", "Ge", "Ge", "Ge", "Ge", "Ge", "Ge", "Ge", "Ge", "Ge", "Ge", "Ge", "Ge", "Ge", "Ge", "Ge", "Ge", "Ge", "Ge", "Ge", "Ge", "Ge", "Ge", "Ge", "Ge", "Ge", "Ge", "Ge", "Ge", "Ge", "O", "O", "O", "O", "O", "O", "O", "O", "Ge", "Ge", "O", "O", "Ge", "Ge", "O", "O", "O", "O", "Ge", "O", "O"], "positions": [[8.485, 5.657, 2.938], [0.0, 8.485, 2.938], [8.485, 0.0, 2.938], [0.0, 2.828, 2.938], [2.828, 5.657, 2.938], [5.657, 8.485, 2.938], [2.828, 0.0, 2.938], [5.657, 2.828, 2.938], [9.899, 4.243, 4.352], [1.414, 7.071, 4.352], [9.899, 9.899, 4.352], [1.414, 1.414, 4.352], [4.243, 4.243, 4.352], [7.071, 7.071, 4.352], [4.243, 9.899, 4.352], [7.071, 1.414, 4.352], [7.63, 4.815, 2.007], [9.34, 6.498, 2.007], [0.842, 9.34, 2.007], [10.472, 7.63, 2.007], [7.648, 10.459, 2.0], [9.322, 0.855, 2.0], [10.459, 1.992, 2.0], [0.855, 3.665, 2.0], [1.992, 4.802, 2.0], [3.665, 6.511, 2.0], [4.802, 7.648, 2.0], [6.511, 9.322, 2.0], [1.974, 10.472, 2.007], [3.683, 0.842, 2.007], [4.815, 1.974, 2.007], [6.498, 3.683, 2.007], [-0.006, 5.673, 5.715], [2.815, 8.478, 5.826], [11.317, -0.006, 5.787], [2.835, 2.826, 5.742], [1.369, 4.235, 7.091], [4.25, 7.034, 7.248], [1.385, 9.912, 7.275], [4.3, 1.445, 7.141], [2.795, 5.548, 8.573], [5.72, 8.466, 8.608], [2.886, 0.058, 8.555], [5.573, 2.875, 8.742], [3.583, 3.714, 10.012], [7.572, 7.506, 9.873], [6.862, 1.157, 9.916], [3.555, 5.743, 12.666], [6.607, 6.192, 11.675], [7.96, 3.382, 11.964], [-5.663, 0.016, 5.715], [-2.841, 2.821, 5.826], [5.66, -5.663, 5.787], [-2.822, -2.831, 5.742], [-4.288, -1.421, 7.091], [-1.407, 1.377, 7.248], [-4.271, 4.256, 7.275], [-1.357, -4.212, 7.141], [-2.862, -0.109, 8.573], [0.063, 2.809, 8.608], [-2.77, -5.598, 8.555], [-0.084, -2.782, 8.742], [-2.073, -1.943, 10.012], [1.915, 1.849, 9.873], [-1.136, 4.491, 9.931], [1.205, -4.5, 9.916], [-3.607, -6.261, 14.645], [2.038, -3.97, 11.464], [0.039, 5.66, 10.624], [-4.111, -5.098, 13.364], [-1.733, 3.883, 11.506], [-3.45, -7.821, 13.72], [7.695, 1.687, 11.465], [4.873, 6.503, 11.64], [6.769, 4.436, 11.171], [4.521, 10.148, 9.931], [2.049, -0.605, 14.644], [5.696, 11.317, 10.625], [3.924, 9.54, 11.506], [0.95, 0.535, 11.675], [2.303, -2.274, 11.964], [1.112, -1.221, 11.171], [2.206, -2.164, 13.719], [-0.784, 0.846, 11.64], [1.545, 0.559, 13.364], [-2.102, 0.086, 12.666], [3.435, 4.182, 11.729], [-2.222, -1.475, 11.729]], "held_atoms": [0, 1, 2, 3, 4, 5, 6, 7, 8, 9, 10, 11, 12, 13, 14, 15, 16, 17, 18, 19, 20, 21, 22, 23, 24, 25, 26, 27, 28, 29, 30, 31], "kicked_atoms": [66], "direction_of_the_kick": [0, 0, 1], "moves_of_over_0.2_Å_by_the_end_of_the_trial_at_11.21_eV": {"Ge 41": [0.12, -0.07, 0.2], "Ge 45": [-0.07, -0.11, 0.46], "Ge 46": [0.09, 0.16, 0.35], "Ge 47": [0.01, -0.03, 0.24], "Ge 48": [0.0, 0.07, 0.71], "Ge 49": [0.15, 0.06, 0.62], "Ge 58": [-0.04, 0.14, 0.2], "Ge 60": [-0.08, 0.01, 0.29], "Ge 64": [-0.08, -0.07, 0.26], "Ge 66": [-0.29, -0.69, 3.83], "O 69": [0.05, 0.23, 0.65], "O 70": [0.11, -0.1, 0.32], "O 71": [0.27, -0.35, 0.68], "O 72": [0.1, 0.06, 0.28], "O 73": [-0.02, 0.18, 0.41], "O 74": [0.23, 0.13, 0.59], "O 77": [0.03, 0.12, 0.19], "O 86": [0.17, 0.11, -0.04]}}, "run_times": ["r²SCAN relaxation in VASP (88 atoms): 1,270 s on 32 vCPUs (AMD EPYC).", "single point in VASP (r²SCAN), 6 runs (87 to 88 atoms): 141 to 2,642 s each on 32 vCPUs (AMD EPYC, Intel Xeon).", "single points of a free atom or molecule in VASP, in several spin states (r²SCAN) (1 atoms): 32 s on 16 vCPUs (AMD EPYC).", "a leg of a r²SCAN trajectory in VASP, 20 runs (88 atoms): 2,697 to 11,933 s each on 32 vCPUs (AMD EPYC, Intel Xeon).", "single points in VASP (r²SCAN, r²SCAN+rVV10, PBEsol, RPBE), 2 runs (87 to 88 atoms): 292 to 828 s each on 32 vCPUs (AMD EPYC, Intel Xeon).", "single points of a free atom or molecule in VASP, in several spin states (r²SCAN, r²SCAN+rVV10, PBEsol, RPBE) (1 atoms): 58 s on 16 vCPUs (Intel Xeon).", "r²SCAN single point in VASP, with Bader's charges by critic2 (88 atoms): 137 s on 32 vCPUs (AMD EPYC).", "single points in VASP (r²SCAN, HSE06), 2 runs (87 to 88 atoms): 1,339 to 6,994 s each on 32 vCPUs (Intel Xeon).", "single points of a free atom or molecule in VASP, in several spin states (r²SCAN, HSE06) (1 atoms): 72 s on 16 vCPUs (AMD EPYC)."]}